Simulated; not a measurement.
{"property": "hyperfine couplings of a paramagnetic defect, as ESR and ENDOR would see them", "host": "wurtzite AlN", "formula": "AlN", "defect": "an interstitial O", "symbol": "O_i", "charge": -1, "spin_S": "1/2", "method": "Every coupling is calculated by DFT, and not measured, in the plane-wave PAW program VASP 6.6.1 (a patched build), with the tensors as in Szász, Hornos, Marsman and Gali (Phys. Rev. B 88, 075202). Each is under its method's name: the screened hybrid HSE06; DD-PBE0, an unscreened hybrid with a share of 1/ε∞ = 0.236 of exact exchange (with ε∞ from r²SCAN in our DFT code); the meta-GGA r²SCAN; or the GGA PBEsol. With less exact exchange a trapped carrier tends to spread further. The cell has 160 sites, on r²SCAN's lattice from our DFT code, with the Γ point alone, a cutoff of 400 eV and the PAW files Al_GW, N and O. The starting structure and the spin came from an earlier search over sites, shapes and spins, in r²SCAN and HSE06 in our DFT code. HSE06 relaxed it at that spin, aiming at forces under 0.05 eV/Å. Each method was then made self-consistent at that one structure and spin, from HSE06's orbitals. To show the one k-point's error, which is probably smaller in the hybrids, PBEsol was also run on a 2×2×2 Monkhorst–Pack mesh. The contact term includes VASP's perturbative term for the core's polarisation at N and O, which VASP finds with a GGA's potential in every method. It leaves out the frozen core's polarisation at Al. The calculation is scalar-relativistic, with no spin–orbit coupling, and so has no g shift and no orbital term. It has no vibrations either. Nuclear spins, moments and abundances are from EasySpin's table, after Stone (IAEA INDC(NDS)-0658 and 0650).", "lab_check": "For nuclei other than transition-metal guests' own, the method passed its check against 73 measured couplings of 45 centres: HSE06's median error in a coupling's size was 7%, with 65 within 30%. DD-PBE0's was 7%, r²SCAN's 10% and PBEsol's 19%. HSE06's median error in 16 measured quadrupole couplings' sizes was 8%, and 58 of 71 centres had the point group of their source's model. Signs weren't checked, and many of the measured values were read from abstracts or from others' tables. Another 8 measured centres have no finished calculation.", "known_error": "In tests in HSE06 on a few centres, the largest coupling of the atom with the most spin changed by up to 7% in a cell twice as large (5 centres, in SiC, AlN, Si₃N₄ and HfO₂), by up to 3% with a higher cutoff and finer grids (9 centres), and by under 1% when relaxed further (10). In the first two of those tests, weaker couplings changed by up to 11% and 6%. All of those were at the Γ point. For five more centres in smaller cells of InGaZnO₄, In₂O₃ and ZnO, three of them at a mean-value point, the higher cutoff and finer grids changed none by over 4%. In narrower gaps the spin reaches further, and the errors are larger: for Se⁺ in Si, in PBEsol, 512 sites on a mesh changed the nearest Si's coupling by about 20%, and a weaker one by over a factor of two. Each PAW file was tested on a few small radicals or free ions, against all-electron X2C in PySCF in the same functional, with the coupling's operator by our own code. Each isotope below has VASP's error in a for the worst test with s-like spin, and for the worst with pure p or d spin, whose a comes from polarisation alone, where there was such a test. Those errors are percentages of the all-electron HSE06 value, and a positive one lies on the side away from zero. With p or d spin, much of r²SCAN's and PBEsol's difference from HSE06 in a is this error in the core's treatment, so b and the atoms' spins compare the functionals more fairly. The field gradients weren't tested in that way. Quadrupole couplings of B, Zn, Ga, Ge and In may be somewhat off. Searching 47 defects again, with three times the random moves, found a state that was over 0.1 eV lower at 5 of their 154 stable charges (3%), all in oxides.", "definitions": "Couplings are for H = S·A·I, with the state's whole spin S, and include the sign of the isotope's magnetic moment. The isotropic part a is the contact term. The axial part b is half of the dipolar principal value of largest size, so an axial tensor has a + 2b along its axis and a − b across it. At g = 2, 28.0 MHz splits a line by 1 mT. Vzz is the electric field gradient's principal value of largest size, and η is |Vxx − Vyy|/|Vzz|. In the methods other than HSE06, b and Vzz are from the principal values whose axes lie nearest to HSE06's. An atom's spin is the net spin, in electrons, of all the space that is nearer to it than to any other atom, so a vacancy's is shared among its neighbours. The parts by angular momentum are those within its PAW sphere, which misses much of a diffuse orbital and can take in some of a neighbour's. Places are in Å from the defect's middle. They and the axes are in the Cartesian frame of the primitive cell below. A small v is a vacancy.", "notes": ["In the search this charge was never the lowest, at any Fermi level in the gap, so it would be seen only out of equilibrium, as after light or irradiation.", "The quadrupole coupling of Al may be somewhat too small, through its PAW file."], "structure_in_HSE06": {"in_words": "One O lies between the sites, with 3 Al at 1.73 to 1.96 Å and 1 N at 2.03 Å. Of the host's other atoms, these have drawn together: N–Al from 3.08 to 2.05 Å. Of the host's other atoms, these have drawn apart: Al–N from 1.90 to 3.14 Å.", "atoms_as_element_x_y_z_spin": ["O 0.00 0.00 0.00 0.24", "Al 0.73 0.43 -1.51 0.00", "Al 0.77 -1.23 1.30 0.00", "Al -0.68 1.30 1.30 0.00", "N 1.07 0.62 1.60 0.59", "N -2.35 0.49 0.75 0.00", "N -0.76 -2.28 0.75 0.00", "N 0.85 -1.39 -1.94 0.01", "N -0.79 1.45 -1.94 0.01", "Al -0.70 -2.17 -1.15 0.00", "Al -2.24 0.49 -1.16 0.00"]}, "spin_on_all_atoms_by_element": {"HSE06": {"Al": 0.03, "N": 0.73, "O": 0.24}, "DD-PBE0": {"Al": 0.03, "N": 0.73, "O": 0.24}, "r²SCAN": {"Al": 0.03, "N": 0.73, "O": 0.24}, "PBEsol": {"Al": 0.06, "N": 0.7, "O": 0.24}, "PBEsol on the mesh": {"Al": 0.06, "N": 0.7, "O": 0.24}}, "isotopes": {"¹⁷O": {"I": "5/2", "γ/2π_MHz/T": -5.774, "Q_barn": -0.0256, "natural_abundance_percent": 0.038, "tests_on_radicals": {"with s-like spin": {"all_electron_a_in_HSE06_MHz": -275, "VASP's_error_percent": {"HSE06": 3, "r²SCAN": 15, "PBEsol": 6}}, "with pure p spin": {"all_electron_a_in_HSE06_MHz": -58.8, "VASP's_error_percent": {"HSE06": 5, "r²SCAN": 69, "PBEsol": 19}}, "VASP's_error_in_b_in_HSE06_percent": 2}}, "¹⁴N": {"I": "1", "γ/2π_MHz/T": 3.078, "Q_barn": 0.02044, "natural_abundance_percent": 99.632, "tests_on_radicals": {"with s-like spin": {"all_electron_a_in_HSE06_MHz": 127, "VASP's_error_percent": {"HSE06": 2, "r²SCAN": 13, "PBEsol": 5}}, "with pure p spin": {"all_electron_a_in_HSE06_MHz": 26.2, "VASP's_error_percent": {"HSE06": 6, "r²SCAN": 67, "PBEsol": 22}}, "VASP's_error_in_b_in_HSE06_percent": 3}}, "²⁷Al": {"I": "5/2", "γ/2π_MHz/T": 11.103, "Q_barn": 0.1466, "natural_abundance_percent": 100.0, "tests_on_radicals": {"with s-like spin": {"all_electron_a_in_HSE06_MHz": 640, "VASP's_error_percent": {"HSE06": -1, "r²SCAN": -5, "PBEsol": 0}}, "with pure p spin": {"all_electron_a_in_HSE06_MHz": -118, "VASP's_error_percent": {"HSE06": 4, "r²SCAN": 11, "PBEsol": -4}}, "VASP's_error_in_b_in_HSE06_percent": 0}}}, "about_the_shells": "No symmetry was imposed on the runs. The approximate point group has those of the crystal's operations that keep the nearby atoms within 0.07 Å (0.2 Å in a flexible network, if its bonds match), and the main spins and their couplings within 15%, in HSE06 or on a mesh if one was run. Spins and tensors are averaged over it, since the supercell and its k-point often have less symmetry than the defect. Where they split like nuclei by more than that, the group found is too low. A shell is the nuclei of one element that lie about as far from the defect's middle and whose principal values match within about 5% of the largest, by symmetry or by chance. Its values are their mean, and its place, neighbours and axis are those of one of them. Only the defect's own atoms, those with the most spin and the most strongly coupled are given, and none that lies nearly as close to the defect's image in the next cell. The values are for one frozen structure, whose spin can be gathered on fewer atoms than ESR finds. A real centre that hops or tunnels between like distortions shows their average, and one on another of the host's sites may differ.", "approximate_point_group": "Cs", "shells": [{"nucleus": "¹⁷O", "count": 1, "role": "the defect's own", "place_Å": "0.00 0.00 0.00", "from_the_nearest_atom_with_the_most_spin_Å": 2.03, "neighbours": "3 Al at 1.73 to 1.96 Å", "spin_on_each_atom": {"HSE06": 0.238, "DD-PBE0": 0.238, "r²SCAN": 0.237, "PBEsol": 0.244, "PBEsol on the mesh": 0.244}, "spin_in_its_sphere_in_HSE06": {"s": 0.012, "p": 0.202}, "isotropic_a_MHz": {"HSE06": -94.8, "DD-PBE0": -93.8, "r²SCAN": -102, "PBEsol": -78.4, "PBEsol on the mesh": -77.9}, "core's_part_of_a_in_HSE06_MHz": 33.7, "axial_b_MHz": {"HSE06": -40.6, "DD-PBE0": -40.6, "r²SCAN": -40.2, "PBEsol": -39.9, "PBEsol on the mesh": -39.9}, "principal_values_in_HSE06_MHz": [-176, -54.4, -53.9], "axis_of_b_in_HSE06": "0.59 0.34 0.74", "quadrupole_coupling_eQVzz/h_MHz": {"HSE06": -2.67, "DD-PBE0": -2.68, "r²SCAN": -2.64, "PBEsol": -2.87, "PBEsol on the mesh": -2.88}, "η_in_HSE06": 0.15}, {"nucleus": "¹⁴N", "count": 1, "role": "the one with the most spin in HSE06", "place_Å": "1.07 0.62 1.60", "neighbours": "4 Al at 1.77 to 2.05 Å and 1 O at 2.03 Å", "spin_on_each_atom": {"HSE06": 0.59, "DD-PBE0": 0.588, "r²SCAN": 0.577, "PBEsol": 0.526, "PBEsol on the mesh": 0.526}, "spin_in_its_sphere_in_HSE06": {"s": 0.016, "p": 0.433}, "isotropic_a_MHz": {"HSE06": 22.3, "DD-PBE0": 21.6, "r²SCAN": 39.8, "PBEsol": 17.5, "PBEsol on the mesh": 17.4}, "core's_part_of_a_in_HSE06_MHz": -32.7, "axial_b_MHz": {"HSE06": 32.3, "DD-PBE0": 32.2, "r²SCAN": 32.3, "PBEsol": 28.4, "PBEsol on the mesh": 28.4}, "principal_values_in_HSE06_MHz": [86.9, -10.1, -9.78], "axis_of_b_in_HSE06": "0.41 0.23 0.88", "quadrupole_coupling_eQVzz/h_MHz": {"HSE06": 3.86, "DD-PBE0": 3.85, "r²SCAN": 3.74, "PBEsol": 3.3, "PBEsol on the mesh": 3.29}, "η_in_HSE06": 0.07}, {"nucleus": "¹⁴N", "count": 1, "place_Å": "2.51 1.47 3.34", "from_the_nearest_atom_with_the_most_spin_Å": 2.41, "neighbours": "4 Al at 1.84 to 1.96 Å", "spin_on_each_atom": {"HSE06": 0.108, "DD-PBE0": 0.108, "r²SCAN": 0.115, "PBEsol": 0.122, "PBEsol on the mesh": 0.122}, "spin_in_its_sphere_in_HSE06": {"s": 0.009, "p": 0.074}, "isotropic_a_MHz": {"HSE06": 24.3, "DD-PBE0": 24.1, "r²SCAN": 26.7, "PBEsol": 21.8, "PBEsol on the mesh": 21.6}, "core's_part_of_a_in_HSE06_MHz": -5.36, "axial_b_MHz": {"HSE06": 5.72, "DD-PBE0": 5.72, "r²SCAN": 6.08, "PBEsol": 6.15, "PBEsol on the mesh": 6.15}, "principal_values_in_HSE06_MHz": [35.7, 18.7, 18.4], "axis_of_b_in_HSE06": "0.66 0.38 0.65", "quadrupole_coupling_eQVzz/h_MHz": {"HSE06": 0.49, "DD-PBE0": 0.48, "r²SCAN": 0.46, "PBEsol": 0.38, "PBEsol on the mesh": 0.4}, "η_in_HSE06": 0.46}, {"nucleus": "²⁷Al", "count": 1, "place_Å": "2.59 1.51 1.43", "from_the_nearest_atom_with_the_most_spin_Å": 1.77, "neighbours": "4 N at 1.77 to 1.91 Å", "spin_on_each_atom": {"HSE06": -0.001, "DD-PBE0": -0.001, "r²SCAN": -0.002, "PBEsol": 0.002, "PBEsol on the mesh": 0.002}, "spin_in_its_sphere_in_HSE06": {"s": -0.003, "p": -0.004, "d": 0.006}, "isotropic_a_MHz": {"HSE06": -28.4, "DD-PBE0": -28.2, "r²SCAN": -28.2, "PBEsol": -23.2, "PBEsol on the mesh": -23.2}, "axial_b_MHz": {"HSE06": 2.11, "DD-PBE0": 2.11, "r²SCAN": 1.86, "PBEsol": 1.94, "PBEsol on the mesh": 1.94}, "principal_values_in_HSE06_MHz": [-31.0, -30.2, -24.2], "axis_of_b_in_HSE06": "0.83 0.48 -0.29", "quadrupole_coupling_eQVzz/h_MHz": {"HSE06": 8.58, "DD-PBE0": 8.58, "r²SCAN": 8.33, "PBEsol": 8.52, "PBEsol on the mesh": 8.51}, "η_in_HSE06": 0.92}, {"nucleus": "²⁷Al", "count": 1, "place_Å": "0.84 0.49 3.64", "from_the_nearest_atom_with_the_most_spin_Å": 2.05, "neighbours": "5 N at 1.92 to 2.05 Å", "spin_on_each_atom": {"HSE06": 0.018, "DD-PBE0": 0.018, "r²SCAN": 0.018, "PBEsol": 0.02, "PBEsol on the mesh": 0.02}, "spin_in_its_sphere_in_HSE06": {"s": -0.002, "p": 0.006, "d": 0.009}, "isotropic_a_MHz": {"HSE06": -17.2, "DD-PBE0": -16.8, "r²SCAN": -14.0, "PBEsol": -5.66, "PBEsol on the mesh": -6.62}, "axial_b_MHz": {"HSE06": 5.1, "DD-PBE0": 5.1, "r²SCAN": 4.84, "PBEsol": 4.63, "PBEsol on the mesh": 4.63}, "principal_values_in_HSE06_MHz": [-22.5, -22.0, -6.96], "axis_of_b_in_HSE06": "0.03 0.02 1.00", "quadrupole_coupling_eQVzz/h_MHz": {"HSE06": 2.23, "DD-PBE0": 2.22, "r²SCAN": 2.06, "PBEsol": 1.53, "PBEsol on the mesh": 1.52}, "η_in_HSE06": 0.76}, {"nucleus": "²⁷Al", "count": 2, "place_Å": "0.77 -1.23 1.30", "from_the_nearest_atom_with_the_most_spin_Å": 1.91, "neighbours": "4 N at 1.91 to 1.96 Å and 1 O at 1.95 Å", "spin_on_each_atom": {"HSE06": -0.002, "DD-PBE0": -0.002, "r²SCAN": -0.002, "PBEsol": 0.001, "PBEsol on the mesh": 0.001}, "spin_in_its_sphere_in_HSE06": {"s": -0.001, "d": 0.001}, "isotropic_a_MHz": {"HSE06": -11.8, "DD-PBE0": -11.5, "r²SCAN": -9.66, "PBEsol": -5.84, "PBEsol on the mesh": -6.18}, "axial_b_MHz": {"HSE06": 2.37, "DD-PBE0": 2.37, "r²SCAN": 2.16, "PBEsol": 2.21, "PBEsol on the mesh": 2.21}, "principal_values_in_HSE06_MHz": [-14.3, -14.0, -7.01], "axis_of_b_in_HSE06": "0.22 0.92 0.33", "quadrupole_coupling_eQVzz/h_MHz": {"HSE06": -5.45, "DD-PBE0": -5.46, "r²SCAN": -5.33, "PBEsol": -5.52, "PBEsol on the mesh": -5.5}, "η_in_HSE06": 0.21}, {"nucleus": "²⁷Al", "count": 1, "place_Å": "0.73 0.43 -1.51", "from_the_nearest_atom_with_the_most_spin_Å": 3.14, "neighbours": "1 O at 1.73 Å and 3 N at 1.88 Å", "spin_on_each_atom": {"HSE06": 0.0, "DD-PBE0": 0.0, "r²SCAN": 0.0, "PBEsol": 0.002, "PBEsol on the mesh": 0.002}, "spin_in_its_sphere_in_HSE06": {"s": -0.001, "p": -0.001, "d": 0.001}, "isotropic_a_MHz": {"HSE06": -8.75, "DD-PBE0": -8.64, "r²SCAN": -8.85, "PBEsol": -7.49, "PBEsol on the mesh": -7.46}, "axial_b_MHz": {"HSE06": 1.03, "DD-PBE0": 1.04, "r²SCAN": 1.01, "PBEsol": 1.12, "PBEsol on the mesh": 1.1}, "principal_values_in_HSE06_MHz": [-10.0, -9.54, -6.69], "axis_of_b_in_HSE06": "-0.63 -0.36 0.69", "quadrupole_coupling_eQVzz/h_MHz": {"HSE06": 11.0, "DD-PBE0": 11.0, "r²SCAN": 10.5, "PBEsol": 10.6, "PBEsol on the mesh": 10.6}, "η_in_HSE06": 0.24}, {"nucleus": "²⁷Al", "count": 2, "place_Å": "2.41 3.23 3.84", "from_the_nearest_atom_with_the_most_spin_Å": 3.68, "neighbours": "4 N at 1.84 to 1.89 Å", "spin_on_each_atom": {"HSE06": 0.006, "DD-PBE0": 0.006, "r²SCAN": 0.006, "PBEsol": 0.008, "PBEsol on the mesh": 0.007}, "spin_in_its_sphere_in_HSE06": {"p": 0.001, "d": 0.002}, "isotropic_a_MHz": {"HSE06": 1.46, "DD-PBE0": 1.59, "r²SCAN": 1.84, "PBEsol": 3.03, "PBEsol on the mesh": 2.93}, "axial_b_MHz": {"HSE06": 1.04, "DD-PBE0": 1.05, "r²SCAN": 1.15, "PBEsol": 1.26, "PBEsol on the mesh": 1.26}, "principal_values_in_HSE06_MHz": [3.55, 0.7, 0.13], "axis_of_b_in_HSE06": "-0.41 0.91 0.05", "quadrupole_coupling_eQVzz/h_MHz": {"HSE06": -2.59, "DD-PBE0": -2.59, "r²SCAN": -2.5, "PBEsol": -2.43, "PBEsol on the mesh": -2.46}, "η_in_HSE06": 0.31}], "agreement_between_methods": {"about": "Each is against HSE06. The overlap is 1 − Σ|s − s′|/Σ(|s| + |s′|) over all atoms, and is 1 where their spins are the same. The counts and the mean are over the shells above that have a principal value of 5 MHz or more in HSE06, and the mean is of the changes' sizes, in the principal value whose axis lies nearest to that of HSE06's largest. DD-PBE0 has nearly HSE06's share of exact exchange in this host, so their agreement is little test.", "DD-PBE0": {"overlap_of_the_atoms'_spins": 1.0, "shells_with_the_same_sign_of_a": "7 of 7", "same_strongest_shell": true, "mean_change_in_the_largest_principal_value_percent": 1}, "r²SCAN": {"overlap_of_the_atoms'_spins": 0.98, "shells_with_the_same_sign_of_a": "7 of 7", "same_strongest_shell": true, "mean_change_in_the_largest_principal_value_percent": 9}, "PBEsol": {"overlap_of_the_atoms'_spins": 0.94, "shells_with_the_same_sign_of_a": "7 of 7", "same_strongest_shell": true, "mean_change_in_the_largest_principal_value_percent": 22}}, "host_crystal": {"space_group": "P6_3mc", "primitive_cell_Å": ["3.1071 0.0000 0.0000", "-1.5536 2.6908 0.0000", "0.0000 0.0000 4.9789"], "supercell_matrix": [[-4, 0, 0], [1, -2, 2], [2, 5, 0]], "nearest_image_Å": 12.4}, "run_times": ["a rough start in PBEsol or PBEsol+U, an HSE06 relaxation, and the couplings in HSE06 and then in the three other methods, and in PBEsol on a mesh, in VASP (161 atoms): 1,885 s on 16 vCPUs (Intel Xeon)."]}